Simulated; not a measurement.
{"formula": "CsTl2AgCl4", "space_group": "Cmcm", "property": "phonon spectrum", "method": {"name": "harmonic phonons by finite displacements in r²SCAN+rVV10", "program": "Our DFT code for the forces and phonopy 4.13 for the interpolation, with our own scripts for the force constants and sums", "known_error": "In our tests of r²SCAN, 11 of 136 crystals with a measured structure had an imaginary mode, and in 7 crystals whose lowest mode was at 20i to 73i cm⁻¹, VASP's lay within 9 cm⁻¹ of it."}, "notes": ["The force constants are from frozen waves at 6 distinct wavevectors, on a superlattice that is at least 8 Å across.", "The LO–TO splitting is from Born charges and ε∞ found by perturbation theory in our DFT code with r²SCAN.", "The optical frequencies at Γ are without the shift of the longitudinal modes.", "The zone's boundary is listed only where a wave doubles the cell.", "The dispersion's lines are in the reciprocal axes of the conventional cell, and run from Γ up to the wave that doubles the primitive cell. A point with * is interpolated, which is least sure for the lowest branches, and can make a real mode imaginary. At ζ = 0 the longitudinal modes have their shift for that direction. On a superlattice under 10 Å across, a low mode with * can be off by half or more, as one was in our test of HfVGe.", "A negative frequency is an imaginary one.", "Wavevectors q are in the reciprocal axes of the conventional cell. After ≡ comes the shortest equivalent one.", "The vibrations are calculated without spin–orbit coupling, which can shift them with such heavy atoms.", "The remaining notes are on the crystal's structure and ground state.", "r²SCAN+rVV10 puts Cu's and Ag's filled d levels too high, so such a compound's gap is typically 1 to 2 eV too narrow, and can close."], "caution": "Some of these results are doubtful; see the notes after them.", "structure": {"cell": {"a": 4.392, "b": 15.262, "c": 15.427}, "sites": [["Cs", "4c", 0, 0.1063, 0.25], ["Tl", "8f", 0, 0.3672, 0.0507], ["Ag", "4c", 0, 0.8403, 0.25], ["Cl", "4a", 0, 0, 0], ["Cl", "4c", 0, 0.4314, 0.25], ["Cl", "8f", 0, 0.2723, 0.6252]], "relaxed_in": "r²SCAN+rVV10", "starting_structure": "a calculated one from the Alexandria database"}, "values": {"has_imaginary_modes": true, "most_imaginary_frequency_cm-1": -39, "most_imaginary_at": "q = (1, 0, 0) ≡ (0, 1, 0)", "highest_frequency_cm-1": 224, "optical_frequencies_at_gamma_cm-1": [-38, -27, 19, 19, 20, 26, 27, 29, 31, 34, 35, 39, 42, 46, 47, 47, 51, 54, 58, 62, 62, 75, 79, 85, 87, 95, 97, 98, 105, 105, 120, 120, 123, 128, 136, 143, 147, 153, 157, 173, 173, 183, 186, 204, 220], "highest_longitudinal_frequency_at_gamma_cm-1": 224, "frequencies_at_zone_boundary_cm-1": {"q = (1, 0, 0) ≡ (0, 1, 0)": [-39, -28, 5, 12, 20, 20, 22, 25, 26, 27, 29, 31, 33, 34, 37, 47, 50, 51, 51, 54, 59, 60, 63, 64, 67, 70, 82, 90, 90, 96, 99, 101, 110, 118, 121, 122, 122, 142, 154, 155, 159, 173, 173, 177, 182, 188, 204, 221], "q = (1/2, 1/2, 0)": [-35, -24, 17, 18, 20, 24, 26, 31, 34, 36, 37, 39, 39, 40, 41, 43, 52, 53, 53, 53, 55, 58, 58, 59, 74, 78, 85, 92, 92, 97, 100, 103, 106, 109, 110, 119, 122, 128, 143, 147, 165, 165, 177, 180, 193, 193, 213, 213], "q = (1, 0, 1/2) ≡ (0, 1, 1/2)": [-35, -35, 15, 15, 21, 21, 24, 24, 25, 25, 33, 33, 34, 34, 39, 39, 51, 51, 54, 54, 57, 57, 63, 63, 70, 70, 84, 84, 95, 95, 105, 105, 107, 107, 121, 121, 136, 136, 154, 154, 167, 167, 173, 173, 185, 185, 214, 214], "q = (0, 0, 1/2)": [-32, -32, 10, 10, 11, 11, 23, 23, 25, 25, 35, 35, 35, 35, 40, 40, 43, 43, 47, 47, 57, 57, 64, 64, 77, 77, 86, 86, 96, 96, 104, 104, 120, 120, 126, 126, 138, 138, 148, 148, 155, 155, 173, 173, 189, 189, 216, 216], "q = (1/2, 1/2, 1/2)": [-30, -30, 19, 19, 30, 30, 30, 30, 32, 32, 37, 37, 37, 37, 41, 41, 53, 53, 55, 55, 55, 55, 58, 58, 76, 76, 88, 88, 95, 95, 102, 102, 110, 110, 114, 114, 126, 126, 145, 145, 164, 164, 178, 178, 193, 193, 213, 213]}, "dispersion_cm-1": {"(ζ, 0, 0)": {"ζ = 0": [-38, -27, 0, 0, 0, 19, 19, 21, 26, 27, 29, 31, 34, 35, 39, 42, 46, 47, 50, 51, 54, 58, 62, 62, 75, 79, 85, 87, 97, 98, 105, 105, 114, 120, 123, 128, 136, 143, 147, 147, 153, 157, 173, 183, 186, 193, 204, 220], "ζ = 1/2*": [-34, -23, 16, 18, 20, 23, 26, 31, 35, 36, 38, 38, 38, 40, 41, 44, 51, 52, 52, 52, 57, 57, 58, 61, 75, 77, 87, 91, 93, 98, 99, 103, 106, 108, 108, 118, 124, 128, 143, 147, 165, 165, 177, 180, 193, 194, 213, 213], "ζ = 1": [-39, -28, 5, 12, 20, 20, 22, 25, 26, 27, 29, 31, 33, 34, 37, 47, 50, 51, 51, 54, 59, 60, 63, 64, 67, 70, 82, 90, 90, 96, 99, 101, 110, 118, 121, 122, 122, 142, 154, 155, 159, 173, 173, 177, 182, 188, 204, 221]}, "(0, ζ, 0)": {"ζ = 0": [-38, -27, 0, 0, 0, 19, 19, 21, 26, 27, 29, 31, 34, 35, 40, 42, 46, 47, 47, 51, 57, 58, 62, 62, 79, 79, 85, 87, 95, 97, 98, 105, 105, 120, 120, 128, 136, 143, 147, 152, 153, 173, 173, 179, 183, 186, 204, 224], "ζ = 1/2*": [-38, -27, 5, 11, 11, 20, 20, 24, 25, 26, 28, 34, 34, 35, 40, 42, 47, 48, 49, 55, 57, 58, 61, 66, 72, 77, 83, 88, 92, 97, 98, 105, 107, 121, 121, 122, 125, 144, 152, 153, 157, 173, 173, 178, 182, 187, 204, 223], "ζ = 1": [-39, -28, 5, 12, 20, 20, 22, 25, 26, 27, 29, 31, 33, 34, 37, 47, 50, 51, 51, 54, 59, 60, 63, 64, 67, 70, 82, 90, 90, 96, 99, 101, 110, 118, 121, 122, 122, 142, 154, 155, 159, 173, 173, 177, 182, 188, 204, 221]}, "(0, 0, ζ)": {"ζ = 0": [-36, -27, 0, 0, 0, 19, 19, 21, 26, 27, 29, 31, 34, 35, 39, 42, 46, 47, 47, 51, 54, 58, 62, 63, 75, 79, 85, 87, 95, 97, 102, 105, 120, 120, 123, 128, 136, 138, 147, 152, 153, 157, 173, 173, 183, 204, 204, 220], "ζ = 1/4*": [-35, -29, 2, 6, 12, 16, 16, 23, 26, 28, 30, 34, 34, 35, 39, 41, 45, 46, 47, 48, 56, 58, 63, 63, 76, 78, 86, 87, 95, 97, 102, 105, 120, 120, 124, 127, 137, 138, 148, 150, 154, 156, 173, 173, 184, 196, 211, 219], "ζ = 1/2": [-32, -32, 10, 10, 11, 11, 23, 23, 25, 25, 35, 35, 35, 35, 40, 40, 43, 43, 47, 47, 57, 57, 64, 64, 77, 77, 86, 86, 96, 96, 104, 104, 120, 120, 126, 126, 138, 138, 148, 148, 155, 155, 173, 173, 189, 189, 216, 216]}}, "density_of_states": {"bin_width_cm-1": 20, "percent_of_modes": [3, 22, 17, 8, 7, 11, 7, 5, 6, 5, 4, 0], "percent_imaginary": 4.2}, "mean_frequency_cm-1": null, "zero_point_energy_meV_per_atom": null, "vibrational_entropy_J_per_K_mol_atoms": null, "isochoric_heat_capacity_J_per_K_mol_atoms": null}, "ground_state": {"method": "r²SCAN+rVV10", "program": "our DFT code", "energy_above_hull_meV_per_atom": 39, "magnetic_order": "none"}, "notes_on_the_results": {"notes": ["There are imaginary modes at 6 of the 6 wavevectors that were calculated. The lowest calculated mode is 39i cm⁻¹ at the zone-boundary point q = (1, 0, 0) ≡ (0, 1, 0). It has 75% of its kinetic energy on Cl and 21% on Cs, and moves the atoms mostly along c. Cl moves furthest. So the crystal would distort at 0 K, unless zero-point motion prevents it. Heat can make such a structure stable, which harmonic phonons can't show.", "The sums over the modes don't count as values, since they need every mode to be real. With every imaginary mode, which is 4.2% of all, taken as a real one of the same size, the sums over the zone give a mean frequency of 87 cm⁻¹, a zero-point energy of 16.1 meV per atom, and at 298 K an entropy of 52.9 and a heat capacity of 24.4 J/(K·mol of atoms)."]}, "run_times": {"this_property": ["Our DFT code, r²SCAN+rVV10 single point (16 atoms, 40 k-points): 39 s on 4 vCPUs (Intel Xeon).", "Our DFT code, r²SCAN+rVV10 single point, 70 runs: from 6 s (16 atoms, 40 k-points) to 82 s (32 atoms, 20 k-points) on 16 vCPUs, summing to 31 min.", "Our DFT code, r²SCAN DFPT permittivity and Born charges with their ground state (16 atoms, 24 k-points, further k-points of its own for the field's response): 37 s on 16 vCPUs (Intel Xeon).", "phonopy, phonon spectrum and thermal properties from given force constants (16 atoms): 4 s on 4 vCPUs (AMD EPYC).", "phonopy, phonon density of states from given force constants (16 atoms): 2 s on 4 vCPUs (AMD EPYC).", "phonopy, phonon dispersion from given force constants (16 atoms): 3 s on 4 vCPUs (AMD EPYC).", "Together these used 8.5 vCPU-hours."]}}